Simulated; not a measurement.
{"material": "Li(110) on AlN(10−10) (wurtzite structure)", "family": "metal films on covalent crystals", "design": {"metal": "Li(110)", "substrate": "AlN(10-10)"}, "interface": "Li(110) on AlN(10−10) (wurtzite structure)", "metal_structure": "bcc", "model": "A clean film on a clean face, at 0 K. It is strained to a common cell with at least six of its atoms to a layer, and never to a smaller one or a multiple of that, even where the two lattices match, so it usually meets the face at many different sites. The work of adhesion is the work to part them, or twice the metal's surface energy if that is less. The contact angle follows from it by the Young–Dupré equation.", "method": "r²SCAN+rVV10 with PAW at 450 eV, in the DFT code. The learned potential PET-MAD searched for the face's reconstruction and the film's placing, and DFT relaxed the lowest that it found, with the ceramic's lower half held and the film's outer layers rigid. There is no dipole correction. Each material's crystal and surface energy, and an insulator's band edges, were calculated once beforehand, and aren't among this design's timed runs.", "check_against_measurements": {"summary": "This method failed its check. The work of adhesion was compared with published wetting, mostly read at second hand. Nearly all is of liquid drops, whose works were divided by 0.78, the median ratio of the liquids' measured tensions to the calculated surface energies. On 27 pairs, changes were 0.65 J/m² off, where 0.45 was allowed and predicting none gives 0.61, and the values were 0.7 J/m² too high on average, perhaps because the measured faces were oxidised. Changes of metal on one crystal were 0.44 off, against 0.70, and changes of crystal 0.92, against 0.36. The angle was not scored, and the height and the barrier are unchecked. Only six of the listed crystals were compared, and no film of Sb, Bi or a compound.", "properties": {}}, "caution": "Some of these results are doubtful; see the notes after them.", "work_of_adhesion_J_per_m2": 1.1, "work_to_part_J_per_m2": 1.56, "work_to_part_before_sides_relax_J_per_m2": 2.43, "work_to_part_by_PET_MAD_J_per_m2": 1.35, "given_back_as_sides_relax_J_per_m2": {"film": 0.48, "ceramic": 0.39}, "contact_angle_degrees": 0, "metal_surface_energy_J_per_m2": 0.55, "ceramic_surface_energy_mean_of_both_faces_J_per_m2": 2.61, "first_layer_above_highest_ceramic_atom_angstrom": 1.94, "first_layer_to_nearest_ceramic_atom": {"Li–Al": {"least_angstrom": 2.54, "mean_angstrom": 2.8, "film_atoms": 7, "film_atoms_near_the_least": 5, "near_means_within_angstrom": 0.35}, "Li–N": {"least_angstrom": 1.91, "mean_angstrom": 2.43, "film_atoms": 7, "film_atoms_near_the_least": 5, "near_means_within_angstrom": 0.35}}, "in_the_top_angstrom_of_a_cell_of_the_bare_face": "2 N and 2 Al", "area_angstrom2": 61.7, "film_principal_strains": [0.0338, -0.0006], "angle_as_laid_between_film_shortest_in_plane_bond_and_face_shortest_repeat_degrees": 28.1, "k_mesh": [4, 3, 1], "electron_barrier_with_HSE06_edges_eV": 2.55, "ceramic_HSE06_gap_on_its_mesh_eV": 5.63, "barrier_range_over_the_middle_atoms_eV": 0.45, "barrier_definition": "The bulk's HSE06 conduction edge, lined up on the electrostatic potential at the slab's middle atoms, less the slab's r²SCAN+rVV10 Fermi level. The range is the span of those atoms' line-ups. That span is between single sites of a thin, relaxed slab, and isn't the mean's error. In 173 test designs the innermost atoms alone moved the mean by at most about 0.25 eV.", "bulk_HSE06_and_r2SCAN_edges_seconds_on_16_CPUs": 20, "structure_relaxed_by_PET_MAD": {"cell_angstrom": [[3.103, 4.973, 0.0], [-9.309, 4.973, 0.0], [0.0, 0.0, 29.313]], "elements": ["Al", "Al", "Al", "Al", "N", "N", "N", "N", "Al", "Al", "Al", "Al", "N", "N", "N", "N", "Al", "Al", "Al", "Al", "N", "N", "N", "N", "Al", "Al", "Al", "Al", "N", "N", "N", "N", "Al", "Al", "Al", "Al", "N", "N", "N", "N", "Al", "Al", "Al", "Al", "N", "N", "N", "N", "Al", "Al", "Al", "Al", "N", "N", "N", "N", "Al", "Al", "Al", "Al", "N", "N", "N", "N", "Li", "Li", "Li", "Li", "Li", "Li", "Li", "Li", "Li", "Li", "Li", "Li", "Li", "Li", "Li", "Li", "Li", "Li", "Li", "Li", "Li", "Li", "Li", "Li", "Li", "Li", "Li", "Li"], "positions_angstrom": [[0.0, 0.126, 5.695], [-6.206, 5.099, 5.695], [0.0, 5.099, 5.695], [-3.103, 5.099, 5.695], [-6.206, 6.848, 5.5], [-3.103, 6.848, 5.5], [-0.0, 1.876, 5.5], [-3.103, 1.876, 5.5], [-4.654, 7.432, 6.265], [-1.551, 7.432, 6.265], [-7.757, 7.432, 6.265], [-1.551, 2.459, 6.265], [-7.757, 4.358, 6.333], [-4.654, 4.358, 6.333], [1.552, 4.358, 6.333], [-1.551, 4.358, 6.333], [-7.757, 4.988, 8.169], [-4.654, 4.988, 8.169], [1.552, 4.988, 8.169], [-1.551, 4.988, 8.169], [-4.654, 6.874, 8.143], [-1.552, 6.874, 8.143], [-7.757, 6.874, 8.143], [-1.552, 1.901, 8.143], [-6.206, 7.455, 9.022], [-3.103, 7.455, 9.022], [-0.0, 2.483, 9.022], [-3.103, 2.483, 9.022], [-6.206, 9.353, 9.022], [-6.206, 4.38, 9.022], [0.0, 4.38, 9.022], [-3.103, 4.38, 9.022], [-6.204, 9.942, 10.828], [-6.207, 4.982, 10.819], [0.001, 4.969, 10.817], [-3.104, 4.978, 10.812], [-6.202, 6.876, 10.838], [-3.106, 6.873, 10.832], [0.003, 1.893, 10.837], [-3.105, 1.893, 10.834], [-4.656, 7.479, 11.704], [-4.658, 2.502, 11.68], [1.556, 2.487, 11.708], [-1.549, 2.482, 11.691], [-7.748, 4.397, 11.737], [-4.65, 4.394, 11.719], [1.544, 4.381, 11.727], [-1.555, 4.377, 11.713], [-7.75, 4.965, 13.549], [-4.64, 4.993, 13.505], [1.549, 4.938, 13.529], [-1.565, 4.969, 13.49], [-4.647, 6.88, 13.54], [-1.563, 6.859, 13.508], [-7.751, 6.868, 13.548], [-1.551, 1.873, 13.54], [-6.205, 7.51, 14.425], [-3.095, 7.53, 14.324], [-0.0, 2.536, 14.346], [-3.113, 2.525, 14.301], [-6.208, 9.362, 14.399], [-6.155, 4.393, 14.451], [-0.044, 4.391, 14.455], [-3.101, 4.369, 14.425], [0.619, 5.278, 16.102], [-1.296, 9.217, 15.959], [-3.574, 10.068, 16.193], [-4.956, 12.38, 17.194], [1.355, 9.328, 15.944], [-4.571, 7.086, 17.057], [-6.157, 9.54, 16.298], [0.321, 4.456, 19.045], [-1.528, 6.849, 17.945], [-3.423, 8.906, 18.977], [-5.996, 10.314, 19.002], [1.37, 7.401, 18.233], [-0.539, 9.904, 18.96], [-3.145, 12.059, 19.181], [0.94, 6.06, 21.357], [-1.277, 8.192, 21.357], [-3.493, 10.323, 21.357], [-5.71, 12.454, 21.357], [1.383, 9.612, 21.357], [-3.936, 6.771, 21.357], [-6.153, 8.902, 21.357], [0.718, 4.284, 23.813], [-1.498, 6.416, 23.813], [-3.715, 8.547, 23.813], [-5.931, 10.678, 23.813], [1.161, 7.836, 23.813], [-1.055, 9.968, 23.813], [-3.272, 12.099, 23.813]]}, "structure_relaxed_by_DFT": {"cell_angstrom": [[3.103, 4.973, 0.0], [-9.309, 4.973, 0.0], [0.0, 0.0, 29.313]], "elements": ["Al", "Al", "Al", "Al", "N", "N", "N", "N", "Al", "Al", "Al", "Al", "N", "N", "N", "N", "Al", "Al", "Al", "Al", "N", "N", "N", "N", "Al", "Al", "Al", "Al", "N", "N", "N", "N", "Al", "Al", "Al", "Al", "N", "N", "N", "N", "Al", "Al", "Al", "Al", "N", "N", "N", "N", "Al", "Al", "Al", "Al", "N", "N", "N", "N", "Al", "Al", "Al", "Al", "N", "N", "N", "N", "Li", "Li", "Li", "Li", "Li", "Li", "Li", "Li", "Li", "Li", "Li", "Li", "Li", "Li", "Li", "Li", "Li", "Li", "Li", "Li", "Li", "Li", "Li", "Li", "Li", "Li", "Li", "Li"], "positions_angstrom": [[0.0, 0.126, 5.695], [-6.206, 5.099, 5.695], [0.0, 5.099, 5.695], [-3.103, 5.099, 5.695], [-6.206, 6.848, 5.5], [-3.103, 6.848, 5.5], [0.0, 1.876, 5.5], [-3.103, 1.876, 5.5], [-4.654, 7.432, 6.265], [-1.551, 7.432, 6.265], [-7.757, 7.432, 6.265], [-1.551, 2.459, 6.265], [-7.757, 4.358, 6.333], [-4.654, 4.358, 6.333], [1.552, 4.358, 6.333], [-1.551, 4.358, 6.333], [-7.757, 4.988, 8.169], [-4.654, 4.988, 8.169], [1.552, 4.988, 8.169], [-1.551, 4.988, 8.169], [-4.654, 6.874, 8.143], [-1.552, 6.874, 8.143], [-7.757, 6.874, 8.143], [-1.552, 1.901, 8.143], [-6.206, 7.455, 9.022], [-3.103, 7.455, 9.022], [0.0, 2.483, 9.022], [-3.103, 2.483, 9.022], [-6.206, 9.353, 9.022], [-6.206, 4.38, 9.022], [0.0, 4.38, 9.022], [-3.103, 4.38, 9.022], [-6.206, 9.94, 10.837], [-6.207, 4.98, 10.829], [-0.002, 4.97, 10.824], [-3.105, 4.978, 10.82], [-6.204, 6.876, 10.833], [-3.108, 6.874, 10.825], [0.0, 1.892, 10.827], [-3.108, 1.895, 10.825], [-4.655, 7.473, 11.723], [-4.661, 2.498, 11.697], [1.55, 2.484, 11.722], [-1.552, 2.478, 11.705], [-7.75, 4.392, 11.722], [-4.652, 4.391, 11.706], [1.542, 4.378, 11.711], [-1.556, 4.373, 11.697], [-7.753, 4.958, 13.552], [-4.641, 4.979, 13.514], [1.545, 4.93, 13.531], [-1.568, 4.955, 13.494], [-4.646, 6.872, 13.536], [-1.57, 6.848, 13.492], [-7.763, 6.863, 13.533], [-1.556, 1.865, 13.516], [-6.213, 7.494, 14.432], [-3.092, 7.508, 14.376], [-0.014, 2.512, 14.389], [-3.116, 2.494, 14.329], [-6.21, 9.344, 14.367], [-6.163, 4.382, 14.414], [-0.043, 4.379, 14.423], [-3.102, 4.344, 14.392], [0.59, 5.244, 16.098], [-1.25, 9.184, 15.977], [-3.567, 10.031, 16.182], [-4.953, 12.36, 17.126], [1.328, 9.341, 15.952], [-4.584, 7.057, 17.018], [-6.175, 9.533, 16.271], [0.313, 4.422, 19.014], [-1.54, 6.833, 17.854], [-3.422, 8.869, 18.944], [-5.997, 10.331, 18.977], [1.349, 7.376, 18.114], [-0.504, 9.892, 18.922], [-3.16, 12.062, 19.103], [0.95, 6.062, 21.315], [-1.267, 8.193, 21.315], [-3.483, 10.324, 21.315], [-5.7, 12.456, 21.315], [1.393, 9.614, 21.315], [-3.926, 6.772, 21.315], [-6.143, 8.904, 21.315], [0.728, 4.286, 23.772], [-1.488, 6.417, 23.772], [-3.705, 8.548, 23.772], [-5.921, 10.68, 23.772], [1.171, 7.838, 23.772], [-1.045, 9.969, 23.772], [-3.262, 12.1, 23.772]]}, "work_of_adhesion_is_capped": "The calculated work to part is larger than the metal's own work of cohesion, so the work of adhesion is the latter. The work to part is the interface's, and a margin of under about 0.1 J/m² doesn't settle which would break first.", "notes_on_the_results": {"warnings": ["The first layer's atoms have moved sideways against one another by 0.7 Å in rms, so that layer has turned or rearranged under the rest of the film, and the results are for that structure. In PET-MAD this placing takes 1.35 J/m² to part, against a median of 1.32 for all 16."]}, "run_times": ["search of a film's placings with PET-MAD (92 atoms): 80 s on 16 vCPUs (AMD EPYC).", "r²SCAN+rVV10 relaxation of a slab, 5 runs (28 to 92 atoms): 17 to 119 s each on 16 vCPUs (AMD EPYC, Intel Xeon).", "r²SCAN+rVV10 levels of a slab (92 atoms): 34 s on 16 vCPUs (Intel Xeon)."]}